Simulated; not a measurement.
{"formula": "La3Ir2Pt2Si4", "space_group": "Immm", "property": "optical response and colour of a metal", "method": {"name": "r²SCAN", "program": "dft", "known_error": "In our tests on 21 metals, its reflectance near 633 nm missed the measured one by 4 percentage points in the median, but by 19 to 28 in copper, TiN and AuAl₂, and in an earlier test by 38 in VN."}, "notes": ["The spectrum is that of independent particles, without local fields or spin–orbit coupling. The free electrons' damping isn't calculated, but taken as 0.1 eV. The transitions between bands are smeared by 0.1 eV, and their lifetimes, which would smooth peaks and dips, are left out.", "A reflectance is a flat surface's at normal incidence, and the colour is that of its mirror reflection in daylight. They and ε are means over polarisations. The film is free-standing and has that mean ε, and the sunlight is AM1.5G. The sphere is far smaller than the wavelength, and a value for a range is a mean over photon energy.", "r²SCAN misplaces the f levels of La, so the transitions from or to them are unreliable.", "The lowest plasmon is taken as the first energy at which ε₁ rises through zero with an ε₂ under 2, or under 5 if that zero is sharp. The strongest peak of energy loss can lie far higher. Over 8 eV ε₁ often grazes zero, so the plasmon can be many eV wide, and another zero could have counted. Its energy hasn't been tested against measurement."], "values": {"unscreened_plasma_energy_of_free_electrons_eV": 2.85, "least_unscreened_plasma_energy_over_polarisations_eV": 2.37, "polarisation_of_plasmon_and_onset": "along a", "lowest_plasmon_eV": 15.0, "interband_onset_eV": null, "reflectance_percent": {"450 nm": 39, "550 nm": 40, "633 nm": 47, "650 nm": 48}, "permittivity_at_633_nm": {"ε1": 2.5, "ε2": 13}, "interband_ε2": {"0.5 eV": 50, "0.75 eV": 29, "1 eV": 33, "1.25 eV": 20, "1.5 eV": 17, "2 eV": 13, "3 eV": 12, "5 eV": 8.9}, "colour_CIELAB": {"L*": 70, "a*": 5, "b*": 3, "C*": 6}, "sunlight_absorbed_by_an_opaque_piece_percent": 51, "daylight_through_a_10_nm_film_percent": 36, "width_of_hyperbolic_range_eV": 0.0, "absorption_of_a_small_sphere_in_water_um2_per_um3": {"400 to 700 nm": 15, "700 to 1350 nm": 6.4}, "mean_interband_ε2_from_800_to_2500_nm": 28}, "structure": {"cell": {"a": 4.199, "b": 4.207, "c": 24.773}, "sites": [["La", "2a", 0, 0, 0], ["La", "4j", 0.5, 0, 0.3541], ["Ir", "4i", 0, 0, 0.2493], ["Pt", "4j", 0.5, 0, 0.1002], ["Si", "4i", 0, 0, 0.4512], ["Si", "4j", 0.5, 0, 0.1997]], "relaxed_in": "r²SCAN", "starting_structure": "a guess, made by putting other elements into another crystal's structure, and relaxing or resizing it with learned potentials"}, "ground_state": {"method": "r²SCAN", "program": "dft", "energy_above_hull_meV_per_atom": 0, "magnetic_order": "none"}, "notes_on_the_results": {"notes": ["The free electrons' plasma energy is 2.85 eV (3.5 along a, 2.5 along b and 2.4 along c). The plasmon is given for light polarised along a, where the crystal conducts best. That polarisation's ε₁ first rises through zero at 0.76 eV, but with an ε₂ of 17 that is too damped to count as a plasmon. The lowest zero that is sharp, or has little loss, is the plasmon at 15.00 eV.", "For light polarised along a, the ε₂ of the transitions between bands is already over 1 at 0.3 eV, the lowest energy that is looked at, so no onset is given. A clear window, in which it stays under 1 just above the plasmon, is looked for only where the plasmon lies under 5 eV.", "At 633 nm, by axis, ε is 7.4 + 11i along a, 5.4 + 17i along b and −5.3 + 11i along c. Depending on the polarisation, it reflects 38% along a, 47% along b and 56% along c, a contrast of 18 points.", "The absorption of a small sphere of it in water has no strong, clear peak between 0.5 and 5 eV, but rises to 47 μm² per μm³ by 5 eV. The sphere's plasmon needs ε₁ near −3.5 and a small ε₂.", "From 0.51 eV to 2.25 eV, ε₁ is negative for one polarisation and positive for another, and that is the widest of several such stretches. But to count as hyperbolic it has to be larger in size than ε₂ in both, and no such range is 0.05 eV wide. Within that stretch it comes nearest at 1.96 eV, where ε is 7.4 + 11i along a, 5.4 + 17i along b and −5.3 + 11i along c."]}, "run_times": {"this_property": ["r²SCAN single point with independent-particle optics (11 atoms, 288 k-points, 182 bands, k·p interpolation between the k-points): 4.0 min on 4 vCPUs (AMD EPYC)."]}}